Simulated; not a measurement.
{"formula": "Rh3Al4", "space_group": "R-3m", "property": "plasma frequency and Fermi velocity", "method": {"name": "r²SCAN", "program": "The DFT code and BoltzTraP2 26.3.1", "known_error": "In our tests on 28 metals, its plasma frequencies missed the measured ones by 13% in the median and were mostly too high, most of all in the magnets Fe and FeSn, at 1.7 and 2.6 times the measured."}, "notes": ["BoltzTraP2 interpolated the bands from 213 irreducible k-points. The sums over the Fermi surface are at 300 K, without spin–orbit coupling. The plasma frequency is Drude's, unscreened. All electrons are taken to have one mean free path λ, which isn't calculated. Correlations that make electrons heavier are left out."], "values": {"plasma_frequency_eV": 5.4, "rms_fermi_velocity_1e5_m_per_s": 5.82, "resistivity_times_mean_free_path_1e-16_ohm_m2": 10.9, "lowest_plasma_frequency_eV": 4.4, "highest_plasma_frequency_eV": 5.84, "resistivity_times_mean_free_path_along_best_axis_1e-16_ohm_m2": 9.09, "resistivity_times_mean_free_path_along_worst_axis_1e-16_ohm_m2": 18.4}, "structure": {"cell": {"a": 4.187, "c": 20.204}, "sites": [["Rh", "3a", 0, 0, 0], ["Rh", "6c", 0, 0, 0.2527], ["Al", "6c", 0, 0, 0.1291], ["Al", "6c", 0, 0, 0.3815]], "relaxed_in": "r²SCAN", "starting_structure": "a calculated one from the Alexandria database"}, "ground_state": {"method": "r²SCAN", "program": "dft", "energy_above_hull_meV_per_atom": 64, "magnetic_order": "none"}, "notes_on_the_results": {"notes": ["The plasma frequency is 5.84 eV in the ab plane and 4.40 along c, with a root mean square of 5.40. On their own k-mesh, these sums have 0.48 states per eV and atom at the Fermi level.", "The resistivity times λ is 9.09 × 10⁻¹⁶ Ω m² in the ab plane and 18.4 along c, with a harmonic mean of 10.9."]}, "run_times": {"this_property": ["r²SCAN single point with band energies, 2 runs (7 atoms, 500 k-points): 14 s (bands at 213 k-points) and 18 s (bands at 98 k-points) on 4 vCPUs (Intel Xeon).", "r²SCAN single point with band energies (7 atoms, 500 k-points, bands at 320 k-points): 9 s on 16 vCPUs (Intel Xeon).", "BoltzTraP2, band interpolation and Boltzmann transport, 2 runs (7 atoms, 4 bands): 10 s (213 irreducible k-points) and 13 s (98 irreducible k-points) on 4 vCPUs (AMD EPYC).", "Together these used 6.1 vCPU-minutes."]}}